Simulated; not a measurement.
{"formula": "PdB2O4", "space_group": "I-42d", "property": "point defect", "of": {"defect": "Al on B's site", "site": ["B", "8d", 0.9992, 0.25, 0.125]}, "method": {"name": "HSE06 supercell at one k-point, with the atoms held where r²SCAN left them after a search in PBEsol, and corrected for its size", "program": "VASP 6.6.1, with our DFT code for the band gap and the permittivities, and pydefect 0.10.1 for the correction"}, "notes": ["VASP then ran HSE06 on one of the defect's structures and on the perfect cell, with the atoms held. Those are the states that were stable in r²SCAN or might become so, and the hybrid hasn't tested any other charge. The valence-band top is the perfect cell's highest level, moved by r²SCAN's step from its k-point to the true top, and the gap of 2.9 eV is HSE06's by our DFT code.", "An electron that might trap itself beside it wasn't sought. Only the nearest neighbours are listed, so longer bonds may be left out.", "In such a compound of Pd, HSE06's gap may be too wide as well as too narrow, and the levels' depths err with it.", "The remaining notes are on the crystal's structure and ground state.", "In our tests on compounds of Rh, Ir, Pd, Pt or Au with oxygen or a halogen, the gap in r²SCAN was typically 30 to 50% narrower than HSE06's, which may itself be too wide."], "structure": {"cell": {"a": 11.685, "c": 5.709}, "sites": [["Pd", "4a", 0, 0, 0], ["Pd", "8d", 0.4196, 0.25, 0.125], ["B", "8d", 0.9992, 0.25, 0.125], ["B", "16e", 0.1483, 0.6846, 0.4465], ["O", "8d", 0.2487, 0.25, 0.125], ["O", "8d", 0.5893, 0.25, 0.125], ["O", "16e", 0.0698, 0.6625, 0.248], ["O", "16e", 0.0736, 0.1872, 0.2913]], "relaxed_in": "r²SCAN", "starting_structure": "a measured one from the Crystallography Open Database"}, "values": {"host_band_gap_eV": 2.92, "stable_charges": [0], "transition_levels": []}, "ground_state": {"method": "r²SCAN", "program": "our DFT code", "energy_above_hull_meV_per_atom": 0, "magnetic_order": "none"}, "notes_on_the_results": {"notes": ["Charges from +2 to −2 were calculated, in a supercell of 126 atoms whose images lie 11.7 Å apart. There, at one mean-value k-point, away from Γ, VASP relaxed 16 defect structures with PBEsol, and then, with r²SCAN, the best at each charge that the defect held. A relaxation stops, often at its first step in the second functional, once it is predicted to gain under 4 meV more in the first or 8 meV in the second, and that gain is counted. One that runs out of steps may have up to 50 meV left. The size correction (after Kumagai and Oba) uses a static permittivity of 6.3 to 6.5 by axis. Of two sites it is on the one that is lowest at a charge of 0, by 0.43 eV in PBEsol. Its other charges were started only there, and on another site its levels may differ.", "The defect is neutral at every Fermi level, with no level found in the gap. No positive state was found to be stable in the gap. No negative state was found to be stable in the gap.", "Counting from the valence-band top, the study from r²SCAN's energies, in the same gap, has no level in the gap.", "At a charge of 0, it has 4 O at 1.70 to 1.73 Å, where B had 4 O at 1.48 Å."], "on_the_method": {"known_error": "This sort of defect wasn't checked systematically, but donors' levels deeper than 0.1 eV were 0.3 eV from measured ones on average, and anion vacancies' 0.5 eV."}}, "run_times": {"this_property": ["Our DFT code, r²SCAN single point (42 atoms, 24 k-points): 22 s on 4 vCPUs (Intel Xeon).", "Our DFT code, HSE06 single point with band energies (42 atoms, 45 k-points, bands at 2 k-points): 4.4 min on 16 vCPUs (Intel Xeon).", "Our DFT code, r²SCAN single point with band energies (42 atoms, 45 k-points, bands at 4 k-points): 27 s on 4 vCPUs (Intel Xeon).", "Our DFT code, r²SCAN DFPT Γ-point phonons, permittivity and Born charges with their ground state (42 atoms, 81 k-points, further k-points of its own for the field's response): 5.7 min on 16 vCPUs (AMD EPYC).", "pydefect, finite-size charge corrections, 13 runs: 2 to 3 s each on 4 vCPUs, summing to 31 s.", "Its runs, timed or not, include those on the perfect crystal, and the semilocal search for the defect's structures."]}}